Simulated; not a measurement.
{"formula": "Ta2Se9", "space_group": "C2/c", "property": "relaxed structure and formation energy", "method": {"name": "r²SCAN+rVV10", "program": "dft", "known_error": "On crystals of molecules or chains in our tests, it missed measured formation enthalpies by 0.07 eV per atom and volumes by 3% on average. Its competing phases and elements may have used any of our builds. Put on one zero, their energies agreed within 0.13 meV per atom in nine of ten, but about one magnetic run in fifty ended in another state."}, "notes": ["A learned potential took the relaxation's first steps, and DFT finished it. No distortion of lower symmetry was looked for, except any that an order of spins or orbitals brings, so the crystal may be unstable against one.", "The values with spin–orbit coupling rest on a further run, with no atom moved. All the others leave it out.", "The hull is built from a list of measured and predicted phases of these elements, in the same method. Most of those were relaxed by a learned potential and then loosely by DFT, which in a few left the potential's cell as it was.", "In our tests the cohesive energies of 22 transition metals missed by 0.4 eV per atom on average, and a compound carries its elements' errors in proportion.", "A label such as Se1 counts that element's sites, in the structure's order.", "The formation energy is relative to bcc Ta and trigonal Se."], "caution": "Some of these results are doubtful; see the notes after them.", "structure": {"cell": {"a": 10.887, "b": 12.798, "c": 8.178, "beta": 95.09}, "sites": [["Ta", "8f", 0.1313, 0.2315, 0.4137], ["Se", "4e", 0, 0.0814, 0.25], ["Se", "8f", 0.0588, 0.1475, 0.9583], ["Se", "8f", 0.1038, 0.3065, 0.1031], ["Se", "8f", 0.1615, 0.3484, 0.6793], ["Se", "8f", 0.2344, 0.4186, 0.4433]], "relaxed_in": "r²SCAN+rVV10", "before_relaxation": {"source": "a guess, made by putting other elements into another crystal's structure, and relaxing or resizing it with learned potentials", "space_group": "C2/c", "cell": {"a": 11.074, "b": 13.442, "c": 8.611, "beta": 97.89}, "sites": [["Ta", "8f", 0.1314, 0.2309, 0.4112], ["Se", "4e", 0, 0.0878, 0.25], ["Se", "8f", 0.0567, 0.1477, 0.9766], ["Se", "8f", 0.1047, 0.2982, 0.1117], ["Se", "8f", 0.1641, 0.3419, 0.6679], ["Se", "8f", 0.2279, 0.4111, 0.4463]]}}, "values": {"formation_energy_eV_per_atom": -0.523, "energy_above_hull_meV_per_atom": 31, "cohesive_energy_eV_per_atom": 4.25, "band_gap_eV": 0.59, "gap_is_direct": false, "least_direct_gap_eV": 0.65, "density_g_per_cm3": 6.28, "volume_Å3_per_atom": 25.79, "magnetic_order": "none", "formation_energy_with_spin_orbit_eV_per_atom": -0.518, "band_gap_with_spin_orbit_eV": 0.59, "least_direct_gap_with_spin_orbit_eV": 0.65, "dimensions_of_bonding": 1, "is_polar": false, "nearest_neighbours_Å": {"Se–Se": 2.33, "Ta–Se": 2.63}, "neighbours": {"Ta": "8 Se at 2.63 to 2.73 Å and 1 Ta at 2.87 Å", "Se1": "2 Se at 2.66 Å and 2 Ta at 2.68 Å", "Se2": "2 Se at 2.38 and 2.66 Å and 1 Ta at 2.63 Å", "Se3": "1 Se at 2.38 Å and 2 Ta at 2.71 and 2.73 Å", "Se4": "1 Se at 2.33 Å and 2 Ta at 2.63 and 2.65 Å", "Se5": "1 Se at 2.33 Å and 2 Ta at 2.63 and 2.65 Å"}, "lowest_mixture_of_other_formulas": [{"formula": "TaSe3", "space_group": "P2_1/m", "share_of_atoms": 0.727, "formation_energy_eV_per_atom": -0.762, "structure_is_from": "the Materials Project"}, {"formula": "Se", "share_of_atoms": 0.273}], "energy_above_that_mixture_meV_per_atom": 31}, "notes_on_the_results": {"notes": ["With a gap as narrow as this crystal's, r²SCAN+rVV10 can put the wrong valley lowest, as it does in Ge.", "Through its 8 Se, Ta shares faces with 2 Ta.", "The strongest bonds, judged by their lengths, form chains, and the shortest contact between those is Se–Se at 3.42 Å.", "Another structure of this formula, one built by analogy with a form of Nb₂Se₉, in space group P-1, is level with the crystal, and has nearly the same volume.", "No moments survive from a start with parallel spins.", "The band gap is indirect, from the zone-boundary point k = (0, 1, 0) to a point near k = (0.16, 1, −0.38). At their nearest, the two edges' k-points lie 0.30 Å⁻¹ apart. The least direct gap lies at a point near k = (0.17, 1, −0.36). Here k is in the reciprocal axes of the conventional cell.", "At its size, the gap in r²SCAN+rVV10 is typically 20 to 40% too narrow, by our tests, and can be under half the real one."]}, "run_times": {"relaxation_and_ground_state": ["The learned potential PET-MAD, first guess at the structure, which DFT may not use (22 atoms): 13 s on 4 vCPUs (AMD EPYC).", "r²SCAN+rVV10 single point, 3 runs (22 atoms): from 11 s (3×3×3 k-mesh) to 21 s (96 k-points) on 16 vCPUs (AMD EPYC), summing to 49 s.", "r²SCAN+rVV10 relaxation, 2 runs (22 atoms): 19 s (75 k-points, 2 steps) and 32 s (36 k-points, 10 steps) on 16 vCPUs (AMD EPYC).", "r²SCAN+rVV10 single point with band energies, 3 runs (22 atoms, 48 k-points): from 14 s (bands at 16 k-points) to 39 s (bands at 102 k-points) on 16 vCPUs (AMD EPYC), summing to 72 s.", "r²SCAN+rVV10+SOC single point with band energies (22 atoms, 3×3×3 k-mesh, bands at 14 k-points): 35 s on 16 vCPUs (AMD EPYC).", "Together these used 56 vCPU-minutes."]}}